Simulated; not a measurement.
{"formula": "CaMn3O(PO4)3", "space_group": "P2_1/m", "property": "effective masses", "method": {"name": "r²SCAN+U without spin–orbit coupling or phonons, as the bare bands' conductivity masses, averaged over each edge's carriers at 300 K", "program": "The DFT code and BoltzTraP2 26.3.1"}, "notes": ["A carrier's mass is the harmonic mean over directions.", "The distance to the next band is the least at one k-point, among the states within 0.1 eV of the edge.", "A density-of-states mass is that of one band with both spins which would hold as many carriers.", "The moments are held in their order, which a real crystal may have lost at 300 K. Another order, even of nearly the same energy, can halve or double a heavy mass.", "Values are capped at 50 mₑ. A heavier mass is only rough, and the interpolation's noise can make it far too light.", "These masses can depend strongly on the U, and with the same U two codes differed by a quarter in one of our tests. Real carriers in such a crystal may hop as small polarons, which are left out.", "Coordinates of k are in the reciprocal axes of the conventional cell.", "The remaining notes are on the crystal's structure and ground state.", "In our tests on oxides, the gap in r²SCAN with a U missed measured ones by 0.5 eV on average, and was about as often too wide as too narrow.", "r²SCAN+U can choose the wrong magnetic order, or give one to a crystal that really has none."], "caution": "Some of these results are doubtful; see the notes after them.", "values": {"electron_mass_mₑ": 1.7, "electron_masses_by_direction_mₑ": {"along b": 0.6, "at 19° from c": 32, "at 19° from the normal to the bc plane": 47}, "electron_density_of_states_mass_mₑ": 2.5, "effective_density_of_conduction_states_at_300_K_per_cm3": 9.8e+19, "conduction_bottom_at": "zone-boundary point k = (0.5, 0, −0.5)", "distance_to_the_next_conduction_band_of_its_spin_eV": 0.15, "distance_to_the_conduction_bottom_of_the_other_spin_eV": 2.43, "hole_mass_mₑ": 5.3, "hole_masses_by_direction_mₑ": {"along b": 2.4, "along a": 6.6, "normal to the ab plane": "over 50"}, "hole_density_of_states_mass_mₑ": 3.4, "effective_density_of_valence_states_at_300_K_per_cm3": 1.6e+20, "valence_top_at": "zone-boundary point k = (0, 0, 0.5)", "distance_to_the_next_valence_band_of_its_spin_eV": 0.0, "distance_to_the_valence_top_of_the_other_spin_eV": 0.76}, "structure": {"cell": {"a": 7.357, "b": 6.221, "c": 10.271, "beta": 98.58}, "sites": [["Ca", "2e", 0.3386, 0.25, 0.8063], ["Mn", "2a", 0, 0, 0], ["Mn", "2e", 0.3223, 0.25, 0.226], ["Mn", "2e", 0.7662, 0.25, 0.4222], ["P", "2e", 0.2253, 0.25, 0.4947], ["P", "2e", 0.6748, 0.25, 0.1024], ["P", "2e", 0.7645, 0.25, 0.7466], ["O", "2e", 0.0484, 0.25, 0.3988], ["O", "2e", 0.1145, 0.25, 0.0902], ["O", "2e", 0.39, 0.25, 0.4176], ["O", "2e", 0.4907, 0.25, 0.018], ["O", "2e", 0.6312, 0.25, 0.2463], ["O", "2e", 0.8133, 0.25, 0.6084], ["O", "2e", 0.9408, 0.25, 0.8465], ["O", "4f", 0.212, 0.5462, 0.9122], ["O", "4f", 0.2457, 0.0586, 0.594], ["O", "4f", 0.3571, 0.5566, 0.2264]], "relaxed_in": "r²SCAN+U (U = 1.7 eV on Mn)", "starting_structure": "a calculated one from the Materials Project"}, "ground_state": {"method": "r²SCAN+U", "program": "dft", "energy_above_hull_meV_per_atom": 3, "magnetic_order": "ferromagnetic", "kind_of_order_is_decided_in_this_method": false}, "notes_on_the_results": {"notes": ["Holes, whose edge lies at the zone-boundary point k = (0, 0, 0.5): 2.44 mₑ along b, 6.64 along a and 91 normal to the ab plane, with a harmonic mean of 5.25. Their density-of-states mass, that of one band with both spins which would hold as many carriers as all their valleys do, is 3.40 mₑ. At the edge's own wavevector, the next band of its spin lies 0.21 eV lower. Among the states within 0.1 eV of the edge, that vertical distance falls to zero. The other spin's edge lies about 0.76 eV lower.", "HSE06 puts the conduction bottom at zone-boundary point k = (0.5, 0, 0), so the electrons' masses may differ from these.", "The gap of these bands, 0.78 eV, is well under HSE06's, 2.26, but HSE06 can overstate the gaps of such compounds, so either may be the nearer.", "The remaining notes are on the crystal's structure and ground state.", "The magnetic order is undecided, since the lowest states are too close to rank with confidence.", "The gap depends on the order: in r²SCAN+U and on the same k-points, another state, with opposed spins and no net moment, has a gap that is 0.06 eV wider."], "on_the_method": {"known_error": "We have no test on magnets or on bands as narrow as its holes', whose masses depend strongly on the functional and the U, and whose real carriers often hop as small polarons."}}, "run_times": {"this_property": ["r²SCAN+U single point with band energies, 7 runs (40 atoms, 96 k-points, spin-polarised): from 56 s (bands at 39 k-points) to 2.4 min (bands at 160 k-points) on 16 vCPUs (AMD EPYC), summing to 13 min.", "BoltzTraP2, band interpolation and Boltzmann transport (40 atoms, 9 bands, 523 irreducible k-points): 4 s on 4 vCPUs (AMD EPYC).", "Together these used 3.6 vCPU-hours."]}}